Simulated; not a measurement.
{"formula": "Na3Cr2MoO6", "space_group": "C2/m", "property": "band gap", "method": {"name": "HSE06, without phonons or spin–orbit coupling", "program": "dft", "known_error": "In our tests on 44 magnetic insulators of 3d metals, HSE06 missed the measured gap, mostly an edge of absorption, by 0.7 eV on average, and was usually too wide."}, "notes": ["The least direct gap is taken within one spin.", "HSE06's band edges were sought on its k-mesh, at points where the ground state's bands lie at or near their edges, and where its own levels pointed to a narrower gap. So a place that symmetry doesn't fix is usually taken from those bands, and is only rough.", "Excitations within a partly filled d shell can absorb light far below this gap.", "An atomic sphere holds only a third to three quarters of a 4d or 5d ion's spin.", "Coordinates of k are in the reciprocal axes of the conventional cell.", "The remaining notes are on the crystal's structure and ground state.", "The gap in r²SCAN+U may be too narrow, but a U on Mo or W can also open a gap in a crystal that is really a metal.", "r²SCAN+U can choose the wrong magnetic order, or give one to a crystal that really has none."], "caution": "Some of these results are doubtful; see the notes after them.", "values": {"band_gap_eV": 3.14, "gap_type": "between opposite spins", "valence_top_at": "zone-boundary point k = (0, 1, 0)", "conduction_bottom_at": "near k = (0.73, 0, −0.29)", "least_direct_gap_eV": 4.07, "least_direct_gap_at": "near k = (0, 0.5, 0)", "sizes_of_the_largest_moments_within_atomic_spheres_μB": {"Cr": 2.47, "Mo": 1.67}}, "structure": {"cell": {"a": 5.265, "b": 9.122, "c": 5.616, "beta": 108.25}, "sites": [["Na", "2a", 0, 0, 0], ["Na", "4g", 0, 0.3336, 0], ["Cr", "4h", 0, 0.1668, 0.5], ["Mo", "2d", 0, 0.5, 0.5], ["O", "4i", 0.2181, 0, 0.7038], ["O", "8j", 0.2426, 0.325, 0.7028]], "relaxed_in": "r²SCAN+U (U = 1 eV on Cr and 2.7 eV on Mo)", "starting_structure": "a calculated one from the Alexandria database"}, "ground_state": {"method": "r²SCAN+U", "program": "dft", "energy_above_hull_meV_per_atom": 5, "band_gap_eV": 2.81, "magnetic_order": "ferrimagnetic", "kind_of_order_is_decided_in_this_method": false}, "notes_on_the_results": {"notes": ["The valence top is in the minority spin, and the conduction bottom in the other.", "HSE06 can hold up moments and open a false gap in a compound of a 4d or 5d metal that is really a metal, as many ruthenates and molybdates are.", "The remaining notes are on the crystal's structure and ground state.", "The magnetic order is undecided, since the lowest states are too close to rank with confidence.", "The gap depends on the order: in r²SCAN+U and on the same k-points, another state, with opposed spins and no net moment, has a gap that is 0.18 eV wider."]}, "run_times": {"this_property": ["HSE06 single point with band energies (12 atoms, 4×4×4 k-mesh, bands at 4 k-points, spin-polarised): 35 s on 16 vCPUs (Intel Xeon).", "PBEsol+U single point (12 atoms, 3×3×3 k-mesh, spin-polarised): 9 s on 4 vCPUs (Intel Xeon).", "HSE06 single point (12 atoms, 4×4×4 k-mesh, spin-polarised): 15 s on 16 vCPUs (AMD EPYC).", "Together these used 14 vCPU-minutes."]}}